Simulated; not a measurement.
{"formula": "Ag2SbTe3", "space_group": "Immm", "property": "Bader charges", "method": {"name": "r²SCAN+rVV10, with Bader's analysis of the density", "program": "our DFT code", "known_error": "In our tests on over 100 crystals, our DFT code's and VASP's mean charges of an element differed by 0.01 e in the median, and by about 0.3 e at most, in perchlorates, where our DFT code's match a calculation with all the electrons."}, "notes": ["A Bader charge is not an oxidation state: in a salt it's usually smaller, and in an alloy it also counts how the atoms share the space.", "Our own script averages the atoms' charges, and gives any maximum of the density on a bond between two like atoms of a non-metal or metalloid to those atoms.", "Electrons between the atoms, as in an electride, count as an atom's unless the density has a maximum there.", "The values leave out spin–orbit coupling."], "values": {"mean_charges_e": {"Ag": 0.2, "Sb": 0.54, "Te": -0.32}, "mean_basin_volumes_Å3": {"Ag": 20.2, "Sb": 24.5, "Te": 31.2}}, "structure": {"cell": {"a": 4.224, "b": 5.944, "c": 12.628}, "sites": [["Ag", "4i", 0, 0, 0.3387], ["Sb", "2a", 0, 0, 0], ["Te", "2d", 0.5, 0, 0.5], ["Te", "4j", 0.5, 0, 0.1728]], "relaxed_in": "r²SCAN+rVV10", "starting_structure": "a calculated one from the Alexandria database"}, "ground_state": {"method": "r²SCAN+rVV10", "program": "our DFT code", "energy_above_hull_meV_per_atom": 22, "magnetic_order": "none"}, "run_times": {"this_property": ["Our DFT code, r²SCAN+rVV10 single point with Bader charges (6 atoms, 540 k-points): 22 s on 4 vCPUs (AMD EPYC)."]}}